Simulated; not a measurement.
{"formula": "LiBeP", "space_group": "P4/nmm", "property": "Seebeck coefficient against doping and temperature", "of": {"carriers": "electrons"}, "method": {"name": "Boltzmann equation at a constant relaxation time, on r²SCAN's bands with spin–orbit coupling", "program": "The DFT code and BoltzTraP2 26.3.1", "known_error": "In our only tests with gaps over 1 eV in r²SCAN, on three oxides and TiCoSb, whose gaps reach 2.2 eV, it fell short of all 14 measured coefficients, typically by a third."}, "notes": ["BoltzTraP2 interpolated the bands from 550 k-points that symmetry leaves distinct, and misses further points near the edges by about 1 meV.", "Each mass is that of one parabolic band with as many electrons and the same conductivity or Seebeck coefficient.", "The values without an axis are for grains of all orientations side by side.", "While one sign of carrier conducts, the coefficient depends on how the relaxation time changes with energy, and not on its length. The second set of values has scattering in proportion to the density of states, which in doped crystals missed measurements by more, nearly always falling short, and sometimes had the wrong sign.", "Doping only moves the Fermi level in the static crystal's bands, which is crude at 10²¹ per cm³. Phonon drag and polarons are left out, and whether the crystal can be so doped or so heated isn't calculated.", "The remaining notes are on the crystal's structure and ground state.", "The gap in r²SCAN is typically 20 to 30% too narrow, by our tests."], "caution": "Some of these results are doubtful; see the notes after them.", "values": {"net_doping_per_cm3": [1e+18, 1e+19, 1e+20, 1e+21], "seebeck_coefficient_microvolt_per_K": {"300 K": [-384, -195, -59, -58], "600 K": [-478, -284, -123, -104], "900 K": [-560, -365, -201, -139]}, "seebeck_coefficient_with_scattering_by_density_of_states_microvolt_per_K": {"300 K": [-336, -154, -35, 12], "600 K": [-424, -230, -65, 34], "900 K": [-476, -280, -100, 17]}, "seebeck_coefficient_by_axis_microvolt_per_K": {"a": {"300 K": [-384, -195, -59, -55], "600 K": [-477, -282, -121, -101], "900 K": [-556, -361, -196, -137]}, "c": {"300 K": [-389, -200, -64, -74], "600 K": [-492, -298, -148, -118], "900 K": [-598, -404, -245, -151]}}, "conductivity_over_relaxation_time_1e18_per_ohm_m_s": {"300 K": [0.084, 0.83, 7.7, 50], "600 K": [0.08, 0.79, 7.3, 49], "900 K": [0.072, 0.72, 6.6, 48]}, "conductivity_over_relaxation_time_by_axis_1e18_per_ohm_m_s": {"a": {"300 K": [0.12, 1.1, 11, 62], "600 K": [0.11, 1.1, 10, 62], "900 K": [0.098, 0.97, 8.9, 61]}, "c": {"300 K": [0.02, 0.2, 2.0, 26], "600 K": [0.02, 0.2, 2.0, 23], "900 K": [0.02, 0.2, 2.1, 22]}}, "undoped_seebeck_coefficient_microvolt_per_K": {"900 K": -19}, "undoped_seebeck_coefficient_with_scattering_by_density_of_states_microvolt_per_K": {"900 K": -694}, "undoped_seebeck_coefficient_by_axis_microvolt_per_K": {"a": {"900 K": -30}, "c": {"900 K": 67}}, "undoped_conductivity_over_relaxation_time_1e18_per_ohm_m_s": {"900 K": 0.00092}, "undoped_conductivity_over_relaxation_time_by_axis_1e18_per_ohm_m_s": {"a": {"900 K": 0.0012}, "c": {"900 K": 0.00029}}, "undoped_carriers_of_each_sign_per_cm3": {"900 K": 6900000000000000.0}, "fermi_level_above_the_conduction_band_bottom_eV": {"300 K": [-0.05, 0.02, 0.17, 0.46], "600 K": [-0.16, -0.03, 0.15, 0.43], "900 K": [-0.29, -0.11, 0.11, 0.4]}, "conductivity_mass_in_electron_masses": {"300 K": [0.34, 0.34, 0.37, 0.57], "600 K": [0.35, 0.36, 0.38, 0.57], "900 K": [0.39, 0.39, 0.43, 0.59]}, "seebeck_mass_in_electron_masses": {"300 K": [0.43, 0.43, 0.43, 2.0], "600 K": [0.44, 0.45, 0.5, 1.9], "900 K": [0.56, 0.57, 0.7, 1.8]}, "highest_power_factor_over_relaxation_time_1e10_W_per_m_K2_s": {"300 K": 17, "600 K": 53, "900 K": 92}, "doping_at_that_power_factor_per_cm3": {"300 K": 1e+21, "600 K": 1e+21, "900 K": 1e+21}, "seebeck_coefficient_at_that_power_factor_microvolt_per_K": {"300 K": -58, "600 K": -104, "900 K": -139}, "with_a_coefficient_of_at_least_100_microvolt_per_K": {"highest_power_factor_over_relaxation_time_1e10_W_per_m_K2_s": {"300 K": 3.5}, "doping_at_that_power_factor_per_cm3": {"300 K": 2e+19}, "seebeck_coefficient_at_that_power_factor_microvolt_per_K": {"300 K": -135}}, "gap_of_these_bands_eV": 1.51}, "structure": {"origin_choice": 2, "cell": {"a": 3.608, "c": 6.003}, "sites": [["Li", "2c", 0.25, 0.25, 0.3535], ["Be", "2a", 0.75, 0.25, 0], ["P", "2c", 0.25, 0.25, 0.783]], "relaxed_in": "r²SCAN", "starting_structure": "a measured one from the Crystallography Open Database"}, "ground_state": {"method": "r²SCAN", "program": "dft", "energy_above_hull_meV_per_atom": 0, "magnetic_order": "none"}, "notes_on_the_results": {"notes": ["The bands have a gap of 1.51 eV, against a gap of 1.52 eV without spin–orbit coupling.", "Within 0.3 eV of their bottom, the conduction bands have minima at Z (one valley). Valleys with a barrier of under 15 meV between them count as one.", "The undoped values hang on the gap, and the coefficient above all on the assumption that electrons and holes have the same relaxation time. At 900 K they hold only for a perfect crystal, since a real one's defects can outnumber so few carriers. At 900 K the coefficient can be tens of μV/K off, since the sums count no state over 18 kT from the Fermi level. At 300 and 600 K the gap is too wide for the sums to give them.", "The highest power factor is sought among the dopings of 10¹⁷ to 10²¹ per cm³ that give the coefficient the carriers' own sign, and leave the Fermi level within 0.5 eV of the gap. At 300, 600 and 900 K it is still rising at one of those limits. At 300 K its coefficient is under 100 μV/K in size, so the carriers' own conduction of heat would leave a poor thermoelectric."]}, "run_times": {"this_property": ["r²SCAN+SOC single point with band energies (6 atoms, 128 k-points, bands at 60 k-points): 8 s on 4 vCPUs (AMD EPYC).", "r²SCAN+SOC single point with band energies, 3 runs (6 atoms, 128 k-points): from 6 s (bands at 175 k-points) to 8 s (bands at 140 k-points) on 16 vCPUs (AMD EPYC), summing to 20 s.", "BoltzTraP2, band interpolation and Boltzmann transport (6 atoms, 7 bands, 550 irreducible k-points): 33 s on 4 vCPUs (AMD EPYC).", "BoltzTraP2, band interpolation and search for valleys (6 atoms, 7 bands, 550 irreducible k-points): 30 s on 4 vCPUs (AMD EPYC).", "Together these used 10 vCPU-minutes."]}}